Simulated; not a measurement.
{"formula": "Sc2CrRu5B2", "space_group": "P4/mbm", "property": "Bader charges", "method": {"name": "r²SCAN, with Bader's analysis of the density", "program": "our DFT code", "known_error": "In our tests on over 100 crystals, our DFT code's and VASP's mean charges of an element differed by 0.01 e in the median, and by about 0.3 e at most, in perchlorates, where our DFT code's match a calculation with all the electrons."}, "notes": ["Sites are numbered by element in the order of the structure's list, and are given only where an element's atoms differ by 0.05 e or more.", "A Bader charge is not an oxidation state: in a salt it's usually smaller, and in an alloy it also counts how the atoms share the space.", "Our own script averages the atoms' charges, and gives any maximum of the density on a bond between two like atoms of a non-metal or metalloid to those atoms.", "Electrons between the atoms, as in an electride, count as an atom's unless the density has a maximum there."], "structure": {"cell": {"a": 9.265, "c": 2.989}, "sites": [["Sc", "4g", 0.1742, 0.6742, 0], ["Cr", "2a", 0, 0, 0], ["Ru", "2c", 0, 0.5, 0.5], ["Ru", "8j", 0.0702, 0.2102, 0.5], ["B", "4g", 0.3765, 0.8765, 0]], "relaxed_in": "r²SCAN", "starting_structure": "a calculated one from the Alexandria database"}, "values": {"mean_charges_e": {"Sc": 1.58, "Cr": 0.69, "Ru": -0.63, "B": -0.35}, "charges_of_unlike_sites_e": {"Ru1": -0.5, "Ru2": -0.66}, "mean_basin_volumes_Å3": {"Sc": 9.5, "Cr": 10.3, "Ru": 16.7, "B": 7.8}}, "ground_state": {"method": "r²SCAN", "program": "our DFT code", "energy_above_hull_meV_per_atom": 0, "magnetic_order": "none"}, "run_times": {"this_property": ["Our DFT code, r²SCAN single point with Bader charges (20 atoms, 352 k-points): 25 s on 16 vCPUs (AMD EPYC)."]}}